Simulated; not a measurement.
{"formula": "C4N4Te", "space_group": "P2_12_12_1", "property": "effective masses", "method": {"name": "r²SCAN+rVV10 without spin–orbit coupling or phonons, as the bare bands' conductivity masses, averaged over each edge's carriers at 300 K", "program": "The DFT code and BoltzTraP2 26.3.1", "known_error": "We have no test on crystals of molecules, whose masses depend strongly on the functional, and whose real carriers often hop as small polarons."}, "notes": ["A carrier's mass is the harmonic mean over directions.", "The distance to the next band is the least at one k-point, among the states within 0.1 eV of the edge.", "Coordinates of k are in the reciprocal axes of the conventional cell."], "caution": "The crystal's structure or ground state is in some doubt; see the notes after the results.", "structure": {"cell": {"a": 5.932, "b": 7.63, "c": 12.539}, "sites": [["C", "4a", -0.0026, 0.089, 0.0847], ["C", "4a", 0.0046, 0.7053, 0.1001], ["C", "4a", 0.171, 0.8109, 0.1511], ["C", "4a", 0.1684, 1.0014, 0.1445], ["N", "4a", 0.1328, 0.1191, 0.4389], ["N", "4a", 0.1465, 0.6521, 0.4642], ["N", "4a", 0.166, 0.2608, 0.7048], ["N", "4a", 0.1719, 0.9141, 0.6931], ["Te", "4a", 0.0422, 0.5781, 0.7316]], "relaxed_in": "r²SCAN+rVV10", "starting_structure": "a measured one from the Crystallography Open Database"}, "values": {"electron_mass_mₑ": 1.9, "electron_masses_by_direction_mₑ": {"along a": 0.97, "along b": 2.1, "along c": 29}, "electron_density_of_states_mass_mₑ": 3.8, "effective_density_of_conduction_states_at_300_K_per_cm3": 1.9e+20, "conduction_bottom_at": "near k = (0.48, 0, 0)", "distance_to_the_next_conduction_band_eV": 0.0, "hole_mass_mₑ": 3.0, "hole_masses_by_direction_mₑ": {"along b": 2.1, "along a": 2.9, "along c": 5.3}, "hole_density_of_states_mass_mₑ": 4.2, "effective_density_of_valence_states_at_300_K_per_cm3": 2.2e+20, "valence_top_at": "near k = (0.48, 0, 0)", "distance_to_the_next_valence_band_eV": 0.0}, "ground_state": {"method": "r²SCAN+rVV10", "program": "dft", "energy_above_hull_meV_per_atom": 544, "magnetic_order": "none"}, "notes_on_the_results": {"notes": ["Two bands meet at the conduction bottom, to within 5 meV.", "The remaining notes are on the crystal's structure and ground state.", "Its volume ends 6% smaller than in the measured structure from which it began. The calculation leaves out thermal and zero-point expansion.", "In our tests on crystals of molecules, so narrow a gap in r²SCAN+rVV10 was typically 25 to 40% narrower than HSE06's, which may itself be too narrow."]}, "run_times": {"this_property": ["r²SCAN+rVV10 single point with band energies, 5 runs (36 atoms, 16 k-points): from 33 s (bands at 28 k-points) to 1.9 min (bands at 240 k-points) on 16 vCPUs, summing to 6.0 min.", "BoltzTraP2, band interpolation and Boltzmann transport (36 atoms, 8 bands, 404 irreducible k-points): 3 s on 4 vCPUs (AMD EPYC).", "Together these used 96 vCPU-minutes."]}}